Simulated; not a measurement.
{"formula": "Ba8PdPt4", "space_group": "Cm", "property": "Bader charges", "method": {"name": "r²SCAN, with Bader's analysis of the density", "program": "our DFT code", "known_error": "In our tests on over 100 crystals, our DFT code's and VASP's mean charges of an element differed by 0.01 e in the median, and by about 0.3 e at most, in perchlorates, where our DFT code's match a calculation with all the electrons."}, "notes": ["Sites are numbered by element in the order of the structure's list, and are given only where an element's atoms differ by 0.05 e or more.", "A Bader charge is not an oxidation state: in a salt it's usually smaller, and in an alloy it also counts how the atoms share the space.", "Our own script averages the atoms' charges, and gives any maximum of the density on a bond between two like atoms of a non-metal or metalloid to those atoms.", "Electrons between the atoms, as in an electride, count as an atom's unless the density has a maximum there.", "The values leave out spin–orbit coupling."], "values": {"mean_charges_e": {"Ba": 1.02, "Pd": -1.17, "Pt": -1.76}, "charges_of_unlike_sites_e": {"Ba1": 1.05, "Ba2": 1.06, "Ba3": 1.16, "Ba4": 0.84, "Ba5": 1.01, "Ba6": 0.97, "Ba7": 1.0, "Ba8": 1.09, "Pt1": -1.86, "Pt2": -1.59, "Pt3": -1.79, "Pt4": -1.79}, "mean_basin_volumes_Å3": {"Ba": 36.5, "Pd": 33.8, "Pt": 43.2}}, "structure": {"cell": {"a": 18.303, "b": 4.811, "c": 12.634, "beta": 116.39}, "sites": [["Ba", "2a", 0, 0, 0], ["Ba", "2a", 0.0771, 0, 0.3541], ["Ba", "2a", 0.2033, 0, 0.7255], ["Ba", "2a", 0.3647, 0, 0.0942], ["Ba", "2a", 0.4827, 0, 0.5734], ["Ba", "2a", 0.6416, 0, 0.9376], ["Ba", "2a", 0.7489, 0, 0.3332], ["Ba", "2a", 0.854, 0, 0.6864], ["Pd", "2a", 0.664, 0, 0.528], ["Pt", "2a", 0.0457, 0, 0.7682], ["Pt", "2a", 0.2757, 0, 0.5143], ["Pt", "2a", 0.5575, 0, 0.1672], ["Pt", "2a", 0.8059, 0, 0.9128]], "relaxed_in": "r²SCAN", "starting_structure": "a calculated one from the Alexandria database"}, "ground_state": {"method": "r²SCAN", "program": "our DFT code", "energy_above_hull_meV_per_atom": 33, "magnetic_order": "none"}, "run_times": {"this_property": ["Our DFT code, r²SCAN single point with Bader charges (13 atoms, 200 k-points): 58 s on 16 vCPUs (Intel Xeon)."]}}